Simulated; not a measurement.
{"formula": "La3Se4", "space_group": "I-43d", "property": "the elastic constants, and the bulk, shear and Young's moduli, in a hybrid", "method": {"name": "small strains in a hybrid, starting from the crystal as relaxed in r²SCAN0", "program": "dft", "run_in": "r²SCAN0", "as_run": ["The DFT code strained the relaxed crystal in r²SCAN0. Its stresses are corrected for a coarse k-mesh by runs of r²SCAN. r²SCAN has next to no gap there, so that correction is rough. With unscreened exchange a metal's shear constants may be further off."], "by_quantity": ["elastic constant C₁₁, elastic constant C₁₂, elastic constant C₁₃, elastic constant C₃₃, elastic constant C₄₄, elastic constant C₆₆: r²SCAN0; from a calculation that gave no moduli"], "in_general": "The crystal is strained slightly along each independent direction, in the hybrid that relaxed it and its own magnetic order. Each cell's atoms are relaxed on a coarse k-mesh, and r²SCAN's change of stress on a fine one corrects for that, except in a magnetic or correlated insulator, or where a strain nearly closes r²SCAN's gap. The moduli are Hill's means at 0 K. The DFT code relaxes the crystal and each strained cell's atoms, and gives the stresses. Our own scripts combine them and fit the constants.", "caveats": ["Those differ slightly, which adds to the error of any difference between the runs, and can by itself fail a check."]}, "caution": "Some of these results are doubtful; see the notes after them.", "values": {"bulk_modulus_in_GPa": null, "shear_modulus_in_GPa": null, "Young's_modulus_in_GPa": null}, "structure": {"cell": {"a": 9.081}, "sites": [["La", "12a", 0.375, 0, 0.25], ["Se", "16c", 0.0739, 0.0739, 0.0739]], "relaxed_in": "r²SCAN0", "starting_structure": "a measured one from the Crystallography Open Database"}, "notes_on_the_results": {"notes": ["The DFT code strained the relaxed crystal in r²SCAN0. Its stresses are corrected for a coarse k-mesh by runs of r²SCAN. r²SCAN has next to no gap there, so that correction is rough. With unscreened exchange a metal's shear constants may be further off.", "Elastic constants in GPa (atoms relaxed under strains of about 2%): C₁₁ = 66.8, C₁₂ = 76.1, C₄₄ = 15.7.", "The crystal is mechanically unstable, and has no moduli: a strain in the proportions ε₁ = ε₂ = −0.5, ε₃ = 1 lowers its energy.", "A strain moves atoms by up to 0.16 Å, so a constant may depend on the strain's size.", "With 64 k-points on the coarse mesh in place of 27, it isn't clearly stable either."], "on_the_method": {"caveats": ["The crystal is mechanically unstable, and has no moduli: a strain in the proportions ε₁ = ε₂ = −0.5, ε₃ = 1 lowers its energy.", "With 64 k-points on the coarse mesh in place of 27, it isn't clearly stable either."]}}, "run_times": {"this_calculation": ["r²SCAN relaxation in a fixed cell for the elastic constants, 3 runs (14 atoms, 8×8×8 k-mesh): from 35 s (3 steps) to 4.5 min (7 steps) on 16 vCPUs (AMD EPYC), summing to 8.2 min.", "r²SCAN0 relaxation in a fixed cell for the elastic constants, 2 runs (14 atoms, 3×3×3 k-mesh): 6.2 min (6 steps) and 23 min (8 steps) on 16 vCPUs (AMD EPYC).", "r²SCAN single point for the elastic constants, 4 runs (14 atoms): from 17 s (3×3×3 k-mesh) to 27 s (4×4×4 k-mesh) on 4 vCPUs (Intel Xeon), summing to 88 s.", "r²SCAN single point for the elastic constants, 2 runs (14 atoms, 8×8×8 k-mesh): 49 to 68 s each on 16 vCPUs.", "r²SCAN0 single point for the elastic constants (14 atoms, 4×4×4 k-mesh): 3.7 min on 32 vCPUs (Intel Xeon).", "r²SCAN0 single point for the elastic constants (14 atoms, 4×4×4 k-mesh): 11 min on 16 vCPUs (Intel Xeon).", "Together these used 16 vCPU-hours."]}}